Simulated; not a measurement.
{"formula": "ScNbCo2Sb2", "space_group": "Pmn2_1", "property": "dielectric response", "method": {"name": "r²SCAN perturbation theory, at 0 K", "program": "dft"}, "notes": ["In our tests on crystals that have gaps under 1.5 eV and no Pb or Bi, the electronic permittivity was up to 40% off.", "The indices and the reflectance, at normal incidence, hold well below the gap and above the vibrations, and the polarisability is by Clausius and Mossotti's relation. A single permittivity is a mean over directions, and the single index and the reflectance follow from the mean electronic permittivity. The principal indices are listed lowest first, and the birefringence is their spread.", "Tensors have x along a and y in the plane of a and b, and a Born tensor is that of the atom at its site's listed position, with a row for each direction of the field. An element's sites are numbered in the structure's order.", "The listed frequencies are harmonic, at Γ and transverse, with each degenerate set given once. Stability away from Γ wasn't calculated.", "The static permittivity is for a cell that keeps its shape, so it leaves out any part from a piezoelectric strain.", "The values leave out spin–orbit coupling.", "The remaining notes are on the crystal's structure and ground state.", "r²SCAN puts the magnetic metals Cr, Fe and Co too low in energy beside many of their compounds, so one that has been made can seem unstable, most of all where that element is among its competing phases."], "caution": "Some of these results are doubtful; see the notes after them.", "values": {"static_permittivity": 27.4, "electronic_permittivity": 17.9, "ionic_permittivity": 9.5, "refractive_index": 4.23, "principal_refractive_indices": [4.224, 4.231, 4.233], "birefringence": 0.009, "reflectance_below_the_gap": 0.381, "electronic_polarisability_Å3_per_formula_unit": 21.7, "static_permittivity_tensor": [[27.1, 0, 0], [0, 27.8, 0], [0, 0, 27.2]], "electronic_permittivity_tensor": [[17.9, 0, 0], [0, 17.8, 0], [0, 0, 17.9]], "born_charges_e": [{"site": "Sc", "mean": 2.64, "tensor": [[2.48, 0, 0], [0, 2.9, -0.32], [0, -0.02, 2.53]]}, {"site": "Nb", "mean": 3.4, "tensor": [[3.65, 0, 0], [0, 3.05, 0.3], [0, 0.04, 3.49]]}, {"site": "Co1", "mean": -5.19, "tensor": [[-5.46, 0, 0], [0, -4.67, 0.74], [0, 0.44, -5.45]]}, {"site": "Co2", "mean": -4.87, "tensor": [[-4.63, 0, 0], [0, -5.32, -0.59], [0, -0.3, -4.66]]}, {"site": "Sb1", "mean": 1.94, "tensor": [[2.11, 0, 0], [0, 2.06, 0.14], [0, -0.01, 1.66]]}, {"site": "Sb2", "mean": 2.09, "tensor": [[1.85, 0, 0], [0, 1.98, -0.18], [0, -0.15, 2.42]]}], "infrared_active_frequencies_cm-1": [99, 105, 112, 116, 131, 162, 162, 176, 185, 199, 206, 210, 218, 227, 236, 236, 238, 243, 252, 255, 255, 261, 263, 266, 274, 284, 290], "permittivity_that_each_adds": [0.17, 0.0, 0.01, 0.01, 0.03, 0.07, 0.01, 0.0, 0.09, 0.82, 0.0, 0.13, 0.09, 0.04, 0.41, 1.82, 0.0, 0.15, 0.94, 1.03, 1.88, 0.33, 1.2, 0.01, 0.06, 0.02, 0.21], "other_optical_frequencies_cm-1": [112, 131, 184, 207, 234, 266], "highest_polar_longitudinal_frequency_cm-1": 313}, "structure": {"cell": {"a": 4.23, "b": 8.453, "c": 5.98}, "sites": [["Sc", "2a", 0, 0.1239, 0], ["Nb", "2a", 0, 0.6253, 0.0172], ["Co", "2a", 0, 0.3851, 0.2729], ["Co", "2a", 0, 0.86, 0.2432], ["Sb", "2a", 0, 0.123, 0.4998], ["Sb", "2a", 0, 0.6274, 0.5187]], "relaxed_in": "r²SCAN", "starting_structure": "a calculated one from the Open Quantum Materials Database"}, "ground_state": {"method": "r²SCAN", "program": "dft", "energy_above_hull_meV_per_atom": 10, "magnetic_order": "none"}, "notes_on_the_results": {"notes": ["The k-mesh may be coarse for the vibrations. It wasn't refined further, since a small error in their forces would change the static permittivity by under 4%.", "The least direct gap is only 1.02 eV in r²SCAN, whose gaps are usually too narrow, so the electronic permittivity and the figures that grow with it may be too large. In our tests r²SCAN's ε∞ was 7% above measurement in GaAs, but 29% in Cu₂O, whose band edge has d states.", "Of the 9.50 that the ions add to the mean permittivity, 1.88 comes from the vibration at 255 cm⁻¹ (kinetic energy 48% Co and 45% Sc), 1.82 from that at 236 cm⁻¹ (60% Co, 19% Sb and 11% Nb) and 1.20 from that at 263 cm⁻¹ (59% Sc and 37% Co). The lowest vibration that adds 0.1 or more is at 99 cm⁻¹ (66% Sb and 19% Sc), and adds 0.17. The polar vibrations' mean frequency, weighted by what each adds and taken over inverse squares, is 229 cm⁻¹.", "The lowest optical vibration's kinetic energy is 66% Sb and 19% Sc, and the highest one's 58% Co, 17% Sc, 14% Nb and 10% Sb.", "The remaining notes are on the crystal's structure and ground state.", "The crystal lies 10 meV per atom above another structure of this formula, one from our own calculations in space group I-42d.", "Without spin–orbit coupling, a narrow gap in r²SCAN of a compound of Sb, Te, Hg or Tl can be too wide as well as too narrow."], "on_the_method": {"known_error": "In our tests against measurements, in r²SCAN, electronic permittivities over 5, in transition metals' compounds, were typically 16% too high (12 crystals), and static ones from 20 to 40 were 16% off (20, mostly measured at room temperature)."}}, "run_times": {"this_property": ["r²SCAN DFPT Γ-point phonons, permittivity and Born charges with their ground state (12 atoms, 108 k-points, further k-points of its own for the field's response): 1.8 min on 16 vCPUs (Intel Xeon)."]}}